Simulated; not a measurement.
{"subject": "A step of wet etching: the Si–O bond of Si(OH)₃–OSO₂OH, attacked in water by H₃PO₄ with H₃O⁺, with 3 further water molecules", "context": "The cluster is a free molecule that stands for one site of SiO₂ in sulfuric acid, with no lattice to hold it. The etchant is met in hot phosphoric acid. Clusters and etchants are crossed systematically, so this needn't be a workable etch, and one step's rate isn't a film's etch rate.", "cluster_smiles": "O=S(=O)(O)[O:2][Si:1](O)(O)O", "etchant_smiles": "[OH:3]P(O)(O)=O.[OH3+]", "numbered_atoms": "1 is the centre, 2 leaves it, and 3 or an atom like it attacks. Protons on N, O, S and halogens are free to move, so the names are of the starting forms.", "total_charge": 1, "method": {"search": "A learned potential (OrbMol-v2), with a correction for the solvent that we fitted to DFT, searched at random for the complexes, intermediates and saddles, with protons passing directly or by way of the other molecules. It kept only paths on which the named etchant breaks the named bond, though a water may bind the centre too, and which leave the cluster's other bonds whole. So an attack by another of the molecules, on another bond or on a capping group may be faster. Most of that search ran on a quicker network that we taught to copy the potential, which then refined the lowest. All structures are closed shells, so no path by way of radicals, or of the solid's own electrons and holes, was searched.", "structures_and_vibrations": "B3LYP-D4 in PySCF, in a C-PCM continuum of water with SMD's radii (but at least 2 Å for metals), then converged the lowest candidates, followed each saddle downhill to both its ends by relaxations in short steps, and gave the vibrations, by differences of its forces. Its basis is def2-SVP on H to F, and def2-TZVP on heavier atoms without the main groups' f functions, with diffuse functions on N, chalcogens and halogens. Every structure, vibration and energy here is from DFT or beyond. ", "energies": "Final energies are single points by PySCF, in the def2-TZVPD basis with density fitting, in SMD's continuum of water at 25 °C, with SMD18's radii for Br and I and at least 2 Å for each metal. Elements past Kr have def2's scalar-relativistic core potentials, and there is no other relativity, no spin–orbit coupling and no counterpoise correction. The second continuum is C-PCM, with 1.2 times the van der Waals radii (1.32 Å for H, and at least 2.4 Å for metals) and no surface tensions. The values in a vacuum are on the same structures. There most ions with two or more negative charges don't bind their last electrons, which only the basis holds in. CCSD(T) is a composite estimate of its basis limit in a vacuum, with ωB97M-V's solvation energy added: Hartree–Fock in quadruple zeta, MP2's correlation extrapolated from triple and quadruple zeta (both by PySCF), and Psi4's DLPNO-CCSD(T) less its local MP2 in triple zeta, with its normal cut-offs, but for a tight one on pairs and looser ones on triples. The bases are jun-cc-pV(n+d)Z for H, B to F and Al to Cl, cc-pwCVnZ for the d block, and aug-cc-pwCVnZ less its highest diffuse shell for the heavier p block, with core potentials from Cu on. The d block's outer cores and the heavier p block's d shells are correlated, and other cores are frozen. On 14 small reactions of ours, the local approximation was 0.014 eV (0.6% of their mean size) from canonical CCSD(T) on average, and at most 0.04 eV (3%), and bound every complex a little too weakly.", "charges_and_bond_orders": "Charges, Wiberg's bond orders (both in intrinsic atomic orbitals) and frontier levels are ωB97M-V's in SMD. Atoms are numbered by their lines in that point's own structure, and angles are in degrees.", "free_energies": "A free energy adds to each method's energy the zero-point and thermal terms of a rigid rotor and harmonic oscillator, with Grimme's free-rotor entropy for soft modes, at 1 mol/L. Each state is the lowest arrangement that was found for it, with no symmetry number or entropy of conformers, so values are for one bond. Changes of conformer and of hydrogen bonds, the moves of protons away from an intermediate's centre or within the reactants' and products' complexes, and a metal's uptake of water are all taken to be fast.", "barriers_and_rates": "The barrier is the largest rise in free energy along the path, from the separate reactants, their complex, or any intermediate that is reached before that rise's top. B3LYP-D4, with estimated thermal terms, judges which minima off the path are so reached. But where such a minimum seemed deep enough to raise the barrier, and its way in lay within about 30 kJ/mol of that top, ωB97M-V at 25 °C settles it for all methods. Every method's barrier is along the path that is lowest by ωB97M-V, which needn't be its own lowest. Rates are Eyring's, with no tunnelling or recrossing. The continuum is that of pure water at 25 °C at every temperature, which is a rough stand-in for a hot or concentrated bath, and its own entropy is counted in the energy. Bringing molecules together costs a gas's entropy here, so a barrier from the separate reactants probably grows too fast with temperature, by roughly 15 kJ/mol in 100 K, and these rates give no reliable activation energy."}, "known_errors": "These calculations missed their check against measurements, in every method. On 31 measured rates of molecules in water, ωB97M-V's barriers are 13 kJ/mol (17%) off on average, which is over a hundredfold in rate. It orders 49 of 53 clearly different pairs of molecules' rates rightly, but its differences are about as far off as the measured ones are large. Against 19 etch rates of Si, Ge and their compounds, each taken as one site's barrier, it's 27 kJ/mol (30%) off, and orders only 16 of 21 clear pairs rightly, so it doesn't predict selectivities. Its 22 activation energies are 30 kJ/mol (51%) too low on average. No molecule tested an oxidation, fluoride's attack on Si, or any bond of Si or Ge but Si–O, and nothing tested HfO₂, ZrO₂, a low-k film or any III–V compound but AlN. For Si–O bonds, ωB97M-V's barriers are 13 kJ/mol (19%) too high on average for four methylsiloxanes with H₃O⁺ and OH⁻, but 30 (30%) too low against six etch rates of silica. In our own tests, three new searches in place of the one, with an earlier and less thorough way of following them up, moved 102 barriers by 4 kJ/mol (6%) on average, 13 of them by over 10, and by at most 26. Converging and vibrating the structures again in a triple-zeta basis on every atom moved 21 smaller cases' barriers by 1.2 kJ/mol (1.4%) on average, and by at most 4. The forces leave out the grid's response. Adding it, on a finer grid, moved 34 structures' free energies by 0.3 kJ/mol on average (0.4% of a typical barrier), and by at most 3.", "separate_reactants": {"about": "The zero of every level is the cluster alone at 1 mol/L, and the etchant together with its waters at 1 mol/L, each in the continuum. That leaves out the coming together of H₃PO₄ and H₃O⁺ from a dilute bath, whose free energy is +10 kJ/mol by ωB97M-V at 1 mol/L, from three waters round each. The etchant's waters are arranged as in a further search, for forms with fewer hydrogen bonds, whose softer vibrations lower the free energy. ", "cluster": {"centre": "Si6", "centre's_charge": 1.98, "centre's_neighbours": [{"atoms": "Si6–O5", "group": "O(S), which leaves", "length_ang": 1.697, "bond_order": 0.59, "charge": -0.93, "hydrogen_bonds_accepted": 0}, {"atoms": "Si6–O7", "group": "OH", "length_ang": 1.628, "bond_order": 0.76, "charge": -0.89, "hydrogen_bonds_accepted": 1, "angle_from_the_leaving_atom": 99}, {"atoms": "Si6–O8", "group": "OH", "length_ang": 1.611, "bond_order": 0.8, "charge": -0.9, "hydrogen_bonds_accepted": 0, "angle_from_the_leaving_atom": 112}, {"atoms": "Si6–O9", "group": "OH", "length_ang": 1.609, "bond_order": 0.8, "charge": -0.9, "hydrogen_bonds_accepted": 0, "angle_from_the_leaving_atom": 107}], "highest_filled_eV": -11.837, "lowest_empty_eV": 0.48}, "etchant_with_its_waters": {"molecules": "H₄PO₄⁺ + 4 H₂O", "highest_filled_eV": -12.009, "imaginary_modes_counted_as_real_per_cm": ["22i"]}}, "mechanism": "associative: the centre takes a new group, and the bond breaks afterwards", "lowest_path_found": [{"point": "the reactants' complex", "molecules": "SiH₃SO₇⁻ + H₃PO₄ + 2 H₃O⁺ + 2 H₂O", "free_energy_at_25_C_kJ_per_mol": {"ωB97M-V": -6.9, "PBE0-D3(BJ)": -18.5, "r²SCAN-D4": -15.0, "LC-ωPBE-D3(BJ)": -8.3, "ωB97M-V in C-PCM": 20.3}, "energy_without_thermal_terms_by_ωB97M-V_kJ_per_mol": -103.7, "centre": "Si6", "centre's_charge": 1.96, "centre's_neighbours": [{"atoms": "Si6–O5", "group": "O(S), which leaves", "length_ang": 1.667, "bond_order": 0.65, "charge": -0.95, "hydrogen_bonds_accepted": 0}, {"atoms": "Si6–O7", "group": "OH", "length_ang": 1.607, "bond_order": 0.82, "charge": -0.92, "hydrogen_bonds_accepted": 0, "angle_from_the_leaving_atom": 113}, {"atoms": "Si6–O8", "group": "OH", "length_ang": 1.621, "bond_order": 0.79, "charge": -0.9, "hydrogen_bonds_accepted": 0, "angle_from_the_leaving_atom": 113}, {"atoms": "Si6–O9", "group": "OH", "length_ang": 1.644, "bond_order": 0.71, "charge": -0.86, "hydrogen_bonds_accepted": 1, "angle_from_the_leaving_atom": 99}]}, {"point": "saddle 1", "what": "Between the two ends of its descents, Si6–O12 forms and H34 moves from O18 to O7.", "unstable_mode_per_cm": "157i", "that_mode_mostly_changes": ["Si6–O12", "O18–H34"], "free_energy_at_25_C_kJ_per_mol": {"ωB97M-V": 34.4, "PBE0-D3(BJ)": 29.5, "r²SCAN-D4": 29.4, "LC-ωPBE-D3(BJ)": 36.4, "ωB97M-V in C-PCM": 54.8}, "energy_without_thermal_terms_by_ωB97M-V_kJ_per_mol": -63.9, "centre": "Si6", "centre's_charge": 1.92, "centre's_neighbours": [{"atoms": "Si6–O5", "group": "O(S), which leaves", "length_ang": 1.664, "bond_order": 0.64, "charge": -0.95, "hydrogen_bonds_accepted": 0}, {"atoms": "Si6–O7", "group": "OH₂", "length_ang": 1.716, "bond_order": 0.56, "charge": -0.74, "hydrogen_bonds_accepted": 0, "angle_from_the_leaving_atom": 102}, {"atoms": "Si6–O8", "group": "OH", "length_ang": 1.63, "bond_order": 0.77, "charge": -0.88, "hydrogen_bonds_accepted": 1, "angle_from_the_leaving_atom": 112}, {"atoms": "Si6–O9", "group": "OH", "length_ang": 1.616, "bond_order": 0.81, "charge": -0.89, "hydrogen_bonds_accepted": 0, "angle_from_the_leaving_atom": 117}, {"atoms": "Si6–O12", "group": "O(P)", "length_ang": 2.326, "bond_order": 0.2, "charge": -1.01, "hydrogen_bonds_accepted": 0, "angle_from_the_leaving_atom": 82}], "other_changing_bonds": [{"atoms": "O7–H34", "length_ang": 1.089, "bond_order": 0.54}, {"atoms": "O18–H34", "length_ang": 1.367, "bond_order": 0.28}]}, {"point": "intermediate 1", "what": "an adduct", "molecules": "SiH₆PSO₁₁⁻ + 2 H₃O⁺ + 2 H₂O", "free_energy_at_25_C_kJ_per_mol": {"ωB97M-V": 22.3, "PBE0-D3(BJ)": 19.6, "r²SCAN-D4": 18.8, "LC-ωPBE-D3(BJ)": 22.9, "ωB97M-V in C-PCM": 48.8}, "energy_without_thermal_terms_by_ωB97M-V_kJ_per_mol": -86.5, "centre": "Si6", "centre's_charge": 1.9, "centre's_neighbours": [{"atoms": "Si6–O5", "group": "O(S), which leaves", "length_ang": 1.683, "bond_order": 0.62, "charge": -0.95, "hydrogen_bonds_accepted": 0}, {"atoms": "Si6–O7", "group": "OH", "length_ang": 1.656, "bond_order": 0.7, "charge": -0.85, "hydrogen_bonds_accepted": 1, "angle_from_the_leaving_atom": 116}, {"atoms": "Si6–O8", "group": "OH", "length_ang": 1.636, "bond_order": 0.78, "charge": -0.89, "hydrogen_bonds_accepted": 0, "angle_from_the_leaving_atom": 118}, {"atoms": "Si6–O9", "group": "OH₂", "length_ang": 1.993, "bond_order": 0.35, "charge": -0.69, "hydrogen_bonds_accepted": 0, "angle_from_the_leaving_atom": 82}, {"atoms": "Si6–O14", "group": "O(P)", "length_ang": 1.722, "bond_order": 0.56, "charge": -0.97, "hydrogen_bonds_accepted": 0, "angle_from_the_leaving_atom": 97}]}, {"point": "saddle 2", "what": "Between the two ends of its descents, H26 moves from O7 to O16.", "unstable_mode_per_cm": "404i", "that_mode_mostly_changes": ["O16–H26", "O7–H26"], "free_energy_at_25_C_kJ_per_mol": {"ωB97M-V": 22.5, "PBE0-D3(BJ)": 13.0, "r²SCAN-D4": 13.6, "LC-ωPBE-D3(BJ)": 18.9, "ωB97M-V in C-PCM": 37.6}, "energy_without_thermal_terms_by_ωB97M-V_kJ_per_mol": -76.2, "centre": "Si6", "centre's_charge": 1.89, "centre's_neighbours": [{"atoms": "Si6–O5", "group": "O(S), which leaves", "length_ang": 1.692, "bond_order": 0.6, "charge": -0.96, "hydrogen_bonds_accepted": 0}, {"atoms": "Si6–O7", "group": "OH₂", "length_ang": 1.769, "bond_order": 0.51, "charge": -0.77, "hydrogen_bonds_accepted": 0, "angle_from_the_leaving_atom": 90}, {"atoms": "Si6–O8", "group": "OH", "length_ang": 1.67, "bond_order": 0.69, "charge": -0.86, "hydrogen_bonds_accepted": 1, "angle_from_the_leaving_atom": 108}, {"atoms": "Si6–O9", "group": "OH", "length_ang": 1.644, "bond_order": 0.77, "charge": -0.89, "hydrogen_bonds_accepted": 0, "angle_from_the_leaving_atom": 126}, {"atoms": "Si6–O12", "group": "O(P)", "length_ang": 1.856, "bond_order": 0.45, "charge": -0.96, "hydrogen_bonds_accepted": 0, "angle_from_the_leaving_atom": 90}], "other_changing_bonds": [{"atoms": "O7–H26", "length_ang": 1.191, "bond_order": 0.42}, {"atoms": "O16–H26", "length_ang": 1.214, "bond_order": 0.41}]}, {"point": "intermediate 2", "what": "an adduct", "molecules": "SiH₇PSO₁₁ + H₃O⁺ + 3 H₂O", "free_energy_at_25_C_kJ_per_mol": {"ωB97M-V": 12.6, "PBE0-D3(BJ)": 8.0, "r²SCAN-D4": 9.9, "LC-ωPBE-D3(BJ)": 11.6, "ωB97M-V in C-PCM": 28.5}, "energy_without_thermal_terms_by_ωB97M-V_kJ_per_mol": -81.3, "centre": "Si6", "centre's_charge": 1.89, "centre's_neighbours": [{"atoms": "Si6–O5", "group": "O(S), which leaves", "length_ang": 1.95, "bond_order": 0.39, "charge": -0.94, "hydrogen_bonds_accepted": 0}, {"atoms": "Si6–O7", "group": "OH", "length_ang": 1.64, "bond_order": 0.76, "charge": -0.9, "hydrogen_bonds_accepted": 0, "angle_from_the_leaving_atom": 88}, {"atoms": "Si6–O8", "group": "OH", "length_ang": 1.658, "bond_order": 0.71, "charge": -0.88, "hydrogen_bonds_accepted": 1, "angle_from_the_leaving_atom": 91}, {"atoms": "Si6–O9", "group": "OH", "length_ang": 1.671, "bond_order": 0.67, "charge": -0.85, "hydrogen_bonds_accepted": 1, "angle_from_the_leaving_atom": 88}, {"atoms": "Si6–O14", "group": "O(P)", "length_ang": 1.766, "bond_order": 0.5, "charge": -0.96, "hydrogen_bonds_accepted": 0, "angle_from_the_leaving_atom": 177}]}, {"point": "saddle 3", "what": "Between the two ends of its descents, Si6–O5 breaks.", "unstable_mode_per_cm": "81i", "that_mode_mostly_changes": ["O5–Si6"], "free_energy_at_25_C_kJ_per_mol": {"ωB97M-V": 16.0, "PBE0-D3(BJ)": 11.0, "r²SCAN-D4": 13.1, "LC-ωPBE-D3(BJ)": 16.1, "ωB97M-V in C-PCM": 32.2}, "energy_without_thermal_terms_by_ωB97M-V_kJ_per_mol": -76.6, "centre": "Si6", "centre's_charge": 1.91, "centre's_neighbours": [{"atoms": "Si6–O5", "group": "O(S), which leaves", "length_ang": 2.201, "bond_order": 0.26, "charge": -0.97, "hydrogen_bonds_accepted": 0}, {"atoms": "Si6–O7", "group": "OH", "length_ang": 1.627, "bond_order": 0.78, "charge": -0.9, "hydrogen_bonds_accepted": 0, "angle_from_the_leaving_atom": 84}, {"atoms": "Si6–O8", "group": "OH", "length_ang": 1.642, "bond_order": 0.74, "charge": -0.88, "hydrogen_bonds_accepted": 1, "angle_from_the_leaving_atom": 87}, {"atoms": "Si6–O9", "group": "OH", "length_ang": 1.656, "bond_order": 0.69, "charge": -0.86, "hydrogen_bonds_accepted": 1, "angle_from_the_leaving_atom": 83}, {"atoms": "Si6–O14", "group": "O(P)", "length_ang": 1.72, "bond_order": 0.55, "charge": -0.95, "hydrogen_bonds_accepted": 0, "angle_from_the_leaving_atom": 177}]}, {"point": "the products' complex", "molecules": "SiH₅PO₇ + HSO₄⁻ + 2 H₃O⁺ + 2 H₂O", "free_energy_at_25_C_kJ_per_mol": {"ωB97M-V": -1.9, "PBE0-D3(BJ)": -16.8, "r²SCAN-D4": -12.8, "LC-ωPBE-D3(BJ)": -4.8, "ωB97M-V in C-PCM": 25.1}, "energy_without_thermal_terms_by_ωB97M-V_kJ_per_mol": -102.8, "centre": "Si6", "centre's_charge": 1.97, "centre's_neighbours": [{"atoms": "Si6–O5", "group": "O(S), which leaves", "length_ang": 3.625, "bond_order": 0, "charge": -0.99, "hydrogen_bonds_accepted": 1}, {"atoms": "Si6–O7", "group": "OH", "length_ang": 1.616, "bond_order": 0.8, "charge": -0.9, "hydrogen_bonds_accepted": 0}, {"atoms": "Si6–O8", "group": "OH", "length_ang": 1.631, "bond_order": 0.75, "charge": -0.89, "hydrogen_bonds_accepted": 1}, {"atoms": "Si6–O9", "group": "OH", "length_ang": 1.629, "bond_order": 0.74, "charge": -0.88, "hydrogen_bonds_accepted": 1}, {"atoms": "Si6–O14", "group": "O(P)", "length_ang": 1.655, "bond_order": 0.65, "charge": -0.97, "hydrogen_bonds_accepted": 0}]}], "barrier": {"at_25_C_kJ_per_mol": {"ωB97M-V": 41.3, "PBE0-D3(BJ)": 48.0, "r²SCAN-D4": 44.4, "LC-ωPBE-D3(BJ)": 44.7, "ωB97M-V in C-PCM": 54.8}, "range_over_the_methods_kJ_per_mol": 13.5, "that_range_as_percent_of_ωB97M-V's_barrier": 33, "by_ωB97M-V_it_runs": "from the reactants' complex to saddle 1", "its_parts_by_ωB97M-V_kJ_per_mol": {"energy_in_a_vacuum": 13.9, "the_continuum": 26.0, "zero_point_energy": -1.5, "thermal_enthalpy": -2.5, "minus_T_times_entropy": 5.4}, "the_same_rise_by_the_structures'_B3LYP-D4_kJ_per_mol": 51.4}, "rates": [{"celsius": 25, "barrier_by_ωB97M-V_kJ_per_mol": 41.3, "log10_of_the_rate_per_second_with_1_mol_per_L_of_etchant_with_its_parts_together": {"ωB97M-V": 5.6, "PBE0-D3(BJ)": 4.4, "r²SCAN-D4": 5.0, "LC-ωPBE-D3(BJ)": 5.0, "ωB97M-V in C-PCM": 3.2}}, {"celsius": 80, "barrier_by_ωB97M-V_kJ_per_mol": 48.8, "log10_of_the_rate_per_second_with_1_mol_per_L_of_etchant_with_its_parts_together": {"ωB97M-V": 5.6, "PBE0-D3(BJ)": 5.7, "r²SCAN-D4": 6.2, "LC-ωPBE-D3(BJ)": 5.3, "ωB97M-V in C-PCM": 2.6}}, {"celsius": 160, "barrier_by_ωB97M-V_kJ_per_mol": 69.8, "log10_of_the_rate_per_second_with_1_mol_per_L_of_etchant_with_its_parts_together": {"ωB97M-V": 4.5, "PBE0-D3(BJ)": 5.1, "r²SCAN-D4": 5.1, "LC-ωPBE-D3(BJ)": 4.3, "ωB97M-V in C-PCM": 2.1}}], "another_path": {"mechanism": "associative: the centre takes a new group, and the bond breaks afterwards", "points": ["the reactants' complex", {"point": "saddle 4", "what": "Between the two ends of its descents, Si6–O12 forms.", "unstable_mode_per_cm": "118i", "that_mode_mostly_changes": ["Si6–O12"], "free_energy_at_25_C_kJ_per_mol": {"ωB97M-V": 36.5, "PBE0-D3(BJ)": 29.9, "r²SCAN-D4": 31.7, "LC-ωPBE-D3(BJ)": 37.5, "ωB97M-V in C-PCM": 53.9}, "energy_without_thermal_terms_by_ωB97M-V_kJ_per_mol": -72.1, "centre": "Si6", "centre's_charge": 1.9, "centre's_neighbours": [{"atoms": "Si6–O5", "group": "O(S), which leaves", "length_ang": 1.675, "bond_order": 0.62, "charge": -0.95, "hydrogen_bonds_accepted": 0}, {"atoms": "Si6–O7", "group": "OH", "length_ang": 1.694, "bond_order": 0.61, "charge": -0.85, "hydrogen_bonds_accepted": 1, "angle_from_the_leaving_atom": 95}, {"atoms": "Si6–O8", "group": "OH", "length_ang": 1.657, "bond_order": 0.7, "charge": -0.87, "hydrogen_bonds_accepted": 1, "angle_from_the_leaving_atom": 108}, {"atoms": "Si6–O9", "group": "OH", "length_ang": 1.632, "bond_order": 0.79, "charge": -0.89, "hydrogen_bonds_accepted": 0, "angle_from_the_leaving_atom": 123}, {"atoms": "Si6–O12", "group": "O(P)", "length_ang": 2.142, "bond_order": 0.28, "charge": -0.98, "hydrogen_bonds_accepted": 0, "angle_from_the_leaving_atom": 86}]}, "intermediate 2", "saddle 3", "the products' complex"], "barrier_at_25_C_kJ_per_mol": {"ωB97M-V": 43.4, "PBE0-D3(BJ)": 48.4, "r²SCAN-D4": 46.7, "LC-ωPBE-D3(BJ)": 45.7, "ωB97M-V in C-PCM": 53.9}}, "net_reaction": {"about": "That bond's reaction with the neutral reagent, between separate molecules in the continuum with no explicit water, each at 1 mol/L but for water, which is pure. Against eight measured equilibria, ωB97M-V's net reactions are 28 kJ/mol (109%) too favourable for the four in which HF replaces a borate's OH, and 6 (47%) off on average for the rest.", "smiles": "O=P(O)(O)O + O=S(=O)(O)O[Si](O)(O)O >> O=P(O)(O)O[Si](O)(O)O + O=S(=O)(O)O", "free_energy_at_25_C_kJ_per_mol": {"ωB97M-V": -7.0, "PBE0-D3(BJ)": -7.3, "r²SCAN-D4": -6.7, "LC-ωPBE-D3(BJ)": -7.4, "CCSD(T)": -7.3, "ωB97M-V in C-PCM": -8.7}, "energy_without_thermal_terms_by_ωB97M-V_kJ_per_mol": -8.0}, "other_saddles_or_held_points": {"about": "These are the structures' own B3LYP-D4 energies, with no thermal terms, above the reactants' complex. None is on the paths above.", "list": [{"between": ["the products' complex", "intermediate 1"], "is_a_saddle": true, "energy_kJ_per_mol": 60.1, "changing_bonds_ang": ["O–H 1.24", "O–Si 1.88", "O–H 1.17"]}]}, "starts_in_the_search": 10398, "series": ["Si(OH)₃ bound to a glass's dopant through O, in which what changes is the group that leaves", "Si(OH)₃–OSO₂OH with each etchant"], "structures_ang": {"the separate cluster": ["O 1.312 2.510 -1.358", "S 0.370 1.463 -1.152", "O -0.122 0.714 -2.268", "O -0.828 2.095 -0.358", "O 0.981 0.462 -0.113", "Si 0.271 -0.920 0.569", "O -1.264 -0.393 0.701", "O 0.488 -2.220 -0.358", "O 1.059 -1.242 1.934", "H -1.404 1.381 0.020", "H -2.007 -0.964 0.951", "H 0.078 -2.279 -1.235", "H 1.067 -0.608 2.668"], "the reactants' complex": ["O 0.670 0.218 2.845", "S 1.666 0.392 1.790", "O 2.134 -0.884 1.244", "O 2.734 1.303 2.122", "O 0.817 1.058 0.606", "Si 1.292 1.908 -0.747", "O 2.576 1.258 -1.462", "O 1.734 3.429 -0.403", "O -0.109 1.841 -1.604", "O 0.519 -2.756 0.471", "P -0.584 -2.374 -0.561", "O -1.734 -1.596 0.006", "O -1.164 -3.748 -1.064", "O 0.060 -1.605 -1.748", "O -2.939 1.736 1.551", "O 2.623 -1.404 -1.950", "O -2.352 0.767 -0.821", "O -1.786 -0.487 2.346", "H -1.495 1.200 -1.139", "H 2.619 0.291 -1.672", "H 1.086 4.054 -0.043", "H -0.201 2.356 -2.422", "H 1.139 -2.021 0.788", "H -0.830 -0.240 2.568", "H -0.530 -4.353 -1.488", "H 3.008 -1.711 -2.788", "H -3.877 1.878 1.766", "H -2.479 2.553 1.808", "H 3.100 -1.876 -1.247", "H 1.074 -1.599 -1.837", "H -2.623 1.226 0.037", "H -2.123 -0.192 -0.565", "H -2.266 0.379 2.143", "H -1.760 -1.003 1.470"], "saddle 1": ["O -0.158 1.683 -2.447", "S -0.442 1.918 -1.046", "O 0.581 2.702 -0.356", "O -1.793 2.407 -0.796", "O -0.405 0.509 -0.299", "Si -0.079 -1.071 -0.710", "O 1.499 -0.936 -1.369", "O 0.330 -1.964 0.591", "O -0.798 -1.653 -2.035", "O -4.321 -1.137 1.618", "P -3.030 -0.454 1.027", "O -2.183 -1.389 0.228", "O -2.357 0.115 2.311", "O -3.598 0.750 0.198", "O 0.249 -0.082 2.749", "O 1.896 1.562 1.596", "O 3.378 -0.148 0.262", "O 1.879 0.109 -3.555", "H 3.752 -0.859 0.810", "H 2.264 -0.673 -0.758", "H -0.426 -2.376 1.042", "H -1.756 -1.795 -1.981", "H -4.925 -1.531 0.962", "H 1.217 0.829 -3.492", "H -1.365 0.016 2.452", "H 1.234 0.976 2.104", "H 0.511 -0.899 2.277", "H 0.433 -0.242 3.690", "H 2.531 0.929 1.124", "H -2.926 1.375 -0.203", "H 4.135 0.256 -0.196", "H 1.384 2.044 0.872", "H 1.608 -0.442 -4.308", "H 1.679 -0.529 -2.363"], "intermediate 1": ["O -1.822 2.530 0.548", "S -1.677 1.472 -0.449", "O -2.857 1.275 -1.273", "O -0.451 1.587 -1.236", "O -1.563 0.128 0.386", "Si -0.287 -0.865 0.852", "O 0.742 -1.328 -0.361", "O -0.381 -1.601 2.310", "O -1.508 -2.285 0.169", "O -0.574 2.002 2.851", "P 0.872 1.525 2.461", "O 1.767 2.599 1.946", "O 1.465 0.961 3.806", "O 0.745 0.389 1.424", "O -0.114 -1.564 -2.754", "O 1.983 2.358 -0.593", "O -2.596 -1.378 -2.148", "O 3.089 0.004 -0.702", "H -1.136 -1.499 -2.652", "H 1.611 -0.852 -0.422", "H -0.971 -2.364 2.399", "H -1.125 -3.167 0.022", "H -1.124 2.287 2.067", "H 1.951 2.541 0.420", "H 0.955 0.248 4.233", "H 0.102 -2.435 -3.135", "H -2.016 -2.050 -0.654", "H 0.277 -1.518 -1.796", "H 2.490 1.483 -0.689", "H 1.035 2.138 -0.852", "H -3.292 -1.809 -2.669", "H -2.878 -0.447 -1.994", "H 3.741 -0.124 0.008", "H 3.548 -0.239 -1.524"], "saddle 2": ["O 0.029 2.321 -2.081", "S -0.592 1.989 -0.810", "O 0.008 2.659 0.337", "O -2.056 2.112 -0.850", "O -0.294 0.470 -0.525", "Si -0.803 -1.069 -1.012", "O 0.484 -1.107 -2.225", "O 0.003 -2.190 -0.073", "O -1.916 -1.395 -2.176", "O -3.803 -1.185 2.175", "P -2.643 -0.374 1.515", "O -2.187 -1.016 0.223", "O -1.584 -0.401 2.637", "O -3.158 1.068 1.255", "O 2.010 -1.008 1.221", "O 2.141 0.602 -2.565", "O 0.619 0.882 2.331", "O 3.684 0.177 -0.380", "H 0.463 1.612 1.679", "H 0.397 -1.721 -2.969", "H -0.502 -2.558 0.670", "H -2.831 -1.485 -1.870", "H -4.614 -1.293 1.647", "H 2.675 -0.579 0.579", "H -0.719 0.136 2.522", "H 1.324 -0.283 -2.411", "H 1.515 -0.250 1.692", "H 1.321 -1.517 0.691", "H 1.609 1.424 -2.454", "H -2.805 1.529 0.422", "H 0.964 1.293 3.141", "H 2.760 0.547 -1.788", "H 4.463 -0.364 -0.597", "H 4.038 0.975 0.050"], "intermediate 2": ["O 2.920 -1.975 -1.789", "S 3.319 -0.635 -2.184", "O 4.642 -0.467 -2.712", "O 2.341 -0.158 -3.317", "O 3.100 0.317 -1.034", "Si 1.637 0.596 0.226", "O 2.762 1.086 1.314", "O 1.184 -0.993 0.099", "O 0.994 1.697 -0.854", "O -0.433 0.267 3.613", "P -0.782 0.215 2.119", "O -2.164 0.896 1.959", "O -0.899 -1.252 1.591", "O 0.313 0.931 1.345", "O -3.219 0.638 -0.411", "O -0.136 -1.028 -3.087", "O -1.223 1.101 -2.039", "O -2.054 -0.497 5.381", "H 1.398 -0.515 -3.210", "H 3.683 1.044 1.019", "H 1.711 -1.608 -0.452", "H 1.565 1.941 -1.599", "H -1.130 -0.057 4.319", "H -3.580 -0.258 -0.525", "H -0.135 -1.453 0.966", "H -2.389 -1.392 5.206", "H -2.605 0.812 1.049", "H -3.962 1.243 -0.579", "H -0.479 -1.329 -3.946", "H -0.205 -1.796 -2.494", "H -0.921 0.238 -2.475", "H -0.417 1.417 -1.503", "H -1.992 0.906 -1.410", "H -2.844 0.067 5.416"], "saddle 3": ["O 2.909 -1.953 -1.747", "S 3.357 -0.657 -2.252", "O 4.686 -0.610 -2.801", "O 2.405 -0.279 -3.458", "O 3.147 0.391 -1.216", "Si 1.579 0.650 0.307", "O 2.823 1.112 1.249", "O 1.226 -0.941 0.103", "O 0.975 1.733 -0.791", "O -0.486 0.204 3.677", "P -0.791 0.186 2.178", "O -2.161 0.870 1.977", "O -0.871 -1.260 1.596", "O 0.338 0.934 1.463", "O -3.203 0.622 -0.390", "O -0.135 -1.002 -3.067", "O -1.227 1.115 -2.035", "O -2.159 -0.495 5.398", "H 1.450 -0.549 -3.291", "H 3.705 1.062 0.851", "H 1.772 -1.508 -0.490", "H 1.570 1.956 -1.526", "H -1.217 -0.098 4.371", "H -3.560 -0.276 -0.511", "H -0.105 -1.448 0.974", "H -2.511 -1.384 5.227", "H -2.592 0.784 1.060", "H -3.951 1.224 -0.544", "H -0.517 -1.325 -3.901", "H -0.186 -1.753 -2.450", "H -0.904 0.253 -2.467", "H -0.438 1.445 -1.493", "H -1.993 0.906 -1.406", "H -2.936 0.089 5.405"], "the products' complex": ["O -0.032 -2.626 -3.431", "S 0.172 -1.508 -2.547", "O -0.289 -1.755 -1.159", "O -0.772 -0.367 -3.112", "O 1.535 -0.970 -2.541", "Si 0.652 1.722 -0.278", "O 1.068 3.138 0.380", "O -0.289 1.808 -1.608", "O 1.965 0.831 -0.649", "O -2.607 1.652 1.388", "P -1.623 0.445 1.334", "O -2.130 -0.452 0.160", "O -1.566 -0.216 2.665", "O -0.196 0.967 0.926", "O 3.028 -0.743 1.107", "O -0.104 -2.183 3.130", "O 1.232 -2.523 0.940", "O -2.723 2.794 -0.999", "H -0.631 0.487 -2.607", "H 1.637 3.756 -0.104", "H -1.186 2.231 -1.506", "H 1.887 0.173 -1.399", "H -2.753 2.132 0.514", "H -1.455 -0.998 -0.345", "H -0.718 -1.344 2.956", "H 2.705 -0.050 0.433", "H 2.350 -1.529 1.049", "H 3.905 -1.062 0.821", "H 0.429 -2.354 2.274", "H 0.531 -1.959 3.835", "H 0.688 -2.287 0.142", "H 1.546 -3.432 0.803", "H -3.442 2.459 -1.561", "H -2.813 3.762 -1.009"], "saddle 4": ["O -0.013 1.658 -2.624", "S -0.857 1.418 -1.459", "O -0.785 2.470 -0.456", "O -2.226 1.049 -1.823", "O -0.251 0.171 -0.707", "Si -0.127 -1.492 -0.866", "O 1.280 -1.448 -1.809", "O 0.575 -2.081 0.515", "O -1.039 -2.352 -1.910", "O -3.602 0.330 0.303", "P -2.859 -0.762 1.134", "O -1.913 -1.578 0.313", "O -4.061 -1.596 1.705", "O -2.203 -0.115 2.391", "O 3.464 1.235 0.042", "O 1.896 -0.059 1.704", "O -0.147 1.471 2.031", "O 2.461 0.694 -2.323", "H -0.341 1.948 1.186", "H 1.602 -2.273 -2.201", "H -0.051 -2.325 1.217", "H -1.936 -2.558 -1.606", "H -3.157 0.606 -0.556", "H 2.876 0.985 -1.446", "H -3.830 -2.303 2.335", "H 4.397 0.968 0.104", "H 2.527 0.401 1.057", "H 3.450 2.181 0.273", "H 1.515 -0.875 1.262", "H -1.399 0.486 2.256", "H -0.065 2.150 2.721", "H 1.108 0.580 1.868", "H 1.658 1.264 -2.490", "H 2.051 -0.250 -2.142"]}, "run_times": ["search by a learned potential (OrbMol-v2) plus a model of solvation (34 atoms): 691 s on 32 vCPUs (AMD EPYC).", "convergence of saddles, with the descents to their ends, by B3LYP-D4 in C-PCM water, in PySCF, 5 runs (34 atoms): 887 to 2,039 s each on 16 vCPUs (AMD EPYC, Intel Xeon).", "relaxation of the lowest candidates by B3LYP-D4 in C-PCM water, in PySCF, 7 runs (34 atoms): 115 to 1,235 s each on 16 vCPUs (AMD EPYC, Intel Xeon).", "vibrations by B3LYP-D4 in C-PCM water, in PySCF, 18 runs (34 atoms): 688 to 1,661 s each on 32 vCPUs (AMD EPYC, Intel Xeon).", "def2-TZVPD single points in PySCF, in four functionals in SMD water, and in ωB97M-V also in C-PCM and a vacuum, 12 runs (34 atoms): 616 to 1,319 s each on 16 vCPUs (AMD EPYC).", "search by a learned potential (OrbMol-v2) plus a model of solvation, 4 runs (13 to 21 atoms): 52 to 1,065 s each on 16 vCPUs (AMD EPYC, Intel Xeon).", "relaxation of the lowest candidates by B3LYP-D4 in C-PCM water, in PySCF, 3 runs (7 to 13 atoms): 51 to 208 s each on 4 vCPUs (AMD EPYC).", "vibrations by B3LYP-D4 in C-PCM water, in PySCF, 4 runs (13 to 21 atoms): 125 to 357 s each on 16 vCPUs (AMD EPYC, Intel Xeon).", "relaxation of the lowest candidates by B3LYP-D4 in C-PCM water, in PySCF, 3 runs (14 to 21 atoms): 169 to 338 s each on 8 vCPUs (AMD EPYC, Intel Xeon).", "def2-TZVPD single points in PySCF, in four functionals in SMD water, and in ωB97M-V also in C-PCM and a vacuum, 6 runs (7 to 21 atoms): 83 to 501 s each on 4 vCPUs (AMD EPYC, Intel Xeon).", "search by a learned potential (OrbMol-v2) plus a model of solvation, 2 runs (7 to 8 atoms): 141 to 161 s each on 4 vCPUs (AMD EPYC).", "vibrations by B3LYP-D4 in C-PCM water, in PySCF, 2 runs (7 to 8 atoms): 79 to 86 s each on 4 vCPUs (AMD EPYC)."]}